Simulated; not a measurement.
{"material": "amorphous Zr₅₁Ti₂₈La₂₁ oxide", "family": "optical oxide films and glasses", "design": {"base": "Zr", "second": "Ti", "second_percent": 28, "third": "La", "third_percent": 21, "fourth": null, "fourth_percent": 0}, "nominal_atomic_percent": {"La": 7.25, "O": 65.46, "Ti": 9.67, "Zr": 17.62}, "method": "One cell of this glass, which learned potentials quenched from the melt and DFT then relaxed. One cell's values scatter about the glass's. Springs kept the hot anions from pairing. So fast a quench leaves more disorder than a real glass has, and the composition may really crystallise or unmix. VASP then calculated the cells in r²SCAN+rVV10 at one k-point, without spin. A cell counts as relaxed if no force is over 0.15 eV/Å. A learned potential proposes how the ions follow a strain or a field, and directions in which it slides are pinned. That can leave one cell's modulus a fifth too high. The moduli are Voigt's averages, an upper bound. Neighbours are counted within 1.32 times the cation's usual distance to its three nearest anions, and their means are over the cations. The mean bond length averages each kind of bond's median. The formation energy is from the elements' crystals and molecules, whose runs had their own cutoff and k-meshes, with no correction. The electrons' responses are plain r²SCAN's. The spectrum is of independent electrons on a finer mesh, with the empty bands raised by HSE06's shift. Tauc's line is fitted where α is 30,000 to 200,000 per cm, and no gap is given where it ends well below the cells' lowest transitions. The index is at 633 nm, from ε∞ in a finite field, with that spectrum's dispersion.", "check_against_measurements": {"summary": "Against measurements on dense films and bulk glasses of oxides and oxynitrides, this method's mean error, and its root-mean-square error in a change, were: density 1% low and 5% (45 cases); Young's modulus 18% low and 21% (29 cases); index 1% high and 3% (34 cases); dielectric constant κ 3% low and 37% (76 cases); Tauc gap 13% low and 23% (31 cases, and 1 with no value). Over amorphous materials of all sorts, they were 1% high and 2% for 50 bond lengths, and 1% high and 13% for 53 coordination numbers. No formation energy or thermal conductivity was compared.", "properties": {"density": {"bar": "met", "least_change_taken_as_resolved": "12%"}, "Young's modulus": {"bar": "missed, with an error in a change of 21% (23% among films), against a bar of 11% and 64% for predicting no change", "least_change_taken_as_resolved": "26%"}, "refractive index": {"bar": "missed, with an error in a change of 4.1% among films, against a bar of 3.5% and 19% for predicting no change", "least_change_taken_as_resolved": "7%"}, "dielectric constant κ": {"bar": "missed, with an error in a change of 37% (45% among films), against a bar of 15% and 90% for predicting no change", "least_change_taken_as_resolved": "57%"}, "Tauc gap": {"bar": "missed, with an error in a change of 23%, against a bar of 9% and 39% for predicting no change", "least_change_taken_as_resolved": "26%"}, "mean bond length": {"bar": "missed, with an error in a change of 2.7% among films, against a bar of 2% and 22% for predicting no change", "least_change_taken_as_resolved": "4%"}, "mean coordination number": {"bar": "missed, with an error in a change of 13% (15% among films), against a bar of 10% and 69% for predicting no change", "least_change_taken_as_resolved": "17%"}}}, "known_limit": "In the comparison with measurements, five of nine films with much La or Zr had a calculated κ of 1.6 to 1.8 times the measured one, though two of LaLuO₃ had a third too little. So a rise in κ that comes from adding either may not be real.", "atoms_in_the_cell": {"La": 8, "O": 64, "Ti": 9, "Zr": 17}, "density_g_per_cm3": 5.297, "youngs_modulus_gpa": 114.081, "mean_coordination": 6.529, "mean_bond_length_angstrom": 2.21, "formation_energy_ev_per_atom": -3.622, "static_dielectric_constant": 30.576, "refractive_index": 2.193, "tauc_gap_ev": 4.279, "bulk_modulus_gpa": 109.268, "shear_modulus_gpa": 43.017, "electronic_dielectric_constant": 4.622, "hse06_gap_between_levels_at_gamma_ev": 4.417, "failures": [], "structure_from_the_learned_potential": {"cubic_cell_side_angstrom": 10.892, "positions_angstrom": {"La": [[9.287, 7.623, 0.858], [3.153, 7.676, 4.031], [7.164, 10.759, 3.925], [0.025, 0.891, 6.392], [7.292, 1.519, 7.728], [1.56, 1.85, 10.833], [3.932, 5.846, 7.649], [3.051, 10.549, 8.179]], "O": [[5.756, 6.823, 8.749], [6.249, 1.402, 10.401], [3.61, 2.894, 3.642], [5.018, 9.449, 4.697], [2.358, 10.195, 3.233], [10.561, 0.675, 0.786], [8.541, 5.732, 9.596], [0.943, 2.817, 2.44], [0.828, 8.535, 1.572], [8.773, 2.266, 6.195], [9.342, 10.511, 7.762], [8.022, 8.101, 8.12], [4.082, 8.428, 2.014], [5.497, 4.418, 6.019], [2.148, 6.682, 6.195], [2.563, 9.922, 10.7], [7.056, 10.252, 6.346], [7.573, 6.564, 2.69], [0.278, 3.206, 6.086], [7.063, 7.46, 0.019], [9.416, 8.54, 3.007], [0.649, 8.032, 4.501], [2.401, 5.643, 2.235], [4.545, 4.48, 9.529], [9.733, 3.413, 1.155], [1.845, 4.688, 8.018], [2.622, 6.409, 10.114], [8.927, 4.964, 7.061], [9.296, 3.059, 3.676], [3.533, 1.537, 9.699], [5.739, 1.682, 4.611], [0.207, 6.195, 0.194], [5.187, 6.105, 0.711], [10.819, 5.429, 5.062], [2.919, 4.25, 5.678], [5.033, 6.498, 3.404], [4.551, 3.285, 0.77], [3.003, 1.229, 1.709], [5.118, 9.289, 7.816], [4.978, 2.087, 7.662], [2.623, 1.412, 5.566], [8.283, 5.22, 4.657], [8.91, 1.698, 9.47], [9.964, 5.827, 2.577], [8.196, 1.062, 1.99], [1.443, 9.91, 6.434], [5.379, 9.787, 10.801], [9.773, 7.66, 6.394], [1.709, 4.13, 0.116], [10.626, 3.841, 9.364], [6.369, 4.034, 3.232], [7.007, 9.393, 1.98], [5.506, 0.556, 2.043], [10.546, 8.872, 10.063], [9.476, 10.067, 5.16], [0.762, 0.626, 8.872], [7.479, 4.433, 0.688], [7.392, 7.818, 5.289], [0.051, 6.607, 8.4], [2.062, 8.463, 8.505], [6.939, 3.6, 9.129], [7.95, 10.038, 10.272], [0.064, 0.739, 3.601], [4.916, 7.078, 5.911]], "Ti": [[9.137, 6.457, 7.995], [6.831, 10.881, 0.636], [1.338, 4.759, 6.191], [0.875, 5.196, 9.522], [4.978, 2.589, 9.713], [9.904, 1.792, 2.274], [8.64, 9.292, 6.559], [5.783, 8.714, 6.07], [9.45, 3.859, 5.563]], "Zr": [[1.499, 8.152, 10.515], [6.433, 5.464, 10.073], [6.45, 8.65, 9.336], [8.235, 4.5, 2.561], [9.478, 6.989, 4.358], [5.17, 2.527, 2.573], [2.115, 1.407, 3.547], [8.799, 3.572, 10.143], [3.792, 10.271, 1.357], [0.908, 8.053, 6.848], [3.512, 5.106, 0.569], [5.996, 7.593, 1.886], [0.655, 4.785, 1.856], [0.305, 9.521, 3.231], [9.949, 10.801, 9.765], [6.247, 5.775, 4.779], [4.344, 2.655, 5.724]]}}, "structure_relaxed_by_dft": {"cubic_cell_side_angstrom": 10.888, "positions_angstrom": {"La": [[9.284, 7.635, 0.854], [3.148, 7.693, 4.027], [7.165, 10.76, 3.927], [0.022, 0.886, 6.4], [7.293, 1.454, 7.744], [1.583, 1.84, 10.838], [3.919, 5.841, 7.639], [3.053, 10.557, 8.159]], "O": [[5.737, 6.841, 8.751], [6.258, 1.407, 10.408], [3.603, 2.9, 3.654], [5.042, 9.451, 4.668], [2.346, 10.189, 3.245], [10.561, 0.677, 0.789], [8.542, 5.725, 9.594], [0.939, 2.804, 2.436], [0.813, 8.549, 1.567], [8.748, 2.265, 6.207], [9.334, 10.499, 7.763], [8.015, 8.1, 8.12], [4.074, 8.426, 1.986], [5.482, 4.434, 6.013], [2.147, 6.671, 6.181], [2.556, 9.935, 10.692], [7.07, 10.254, 6.329], [7.559, 6.565, 2.718], [0.271, 3.19, 6.074], [7.063, 7.453, 0.017], [9.399, 8.547, 3.007], [0.636, 8.011, 4.492], [2.396, 5.649, 2.223], [4.549, 4.478, 9.521], [9.732, 3.419, 1.165], [1.82, 4.691, 8.011], [2.617, 6.4, 10.098], [8.928, 4.962, 7.057], [9.282, 3.053, 3.68], [3.549, 1.524, 9.692], [5.745, 1.688, 4.596], [0.207, 6.191, 0.196], [5.187, 6.096, 0.711], [10.807, 5.409, 5.053], [2.915, 4.223, 5.7], [5.016, 6.5, 3.392], [4.548, 3.285, 0.764], [3.034, 1.232, 1.73], [5.138, 9.331, 7.806], [4.991, 2.072, 7.66], [2.637, 1.395, 5.584], [8.274, 5.212, 4.659], [8.898, 1.681, 9.486], [9.95, 5.829, 2.575], [8.202, 1.056, 1.976], [1.444, 9.892, 6.416], [5.386, 9.796, 10.796], [9.762, 7.647, 6.391], [1.705, 4.124, 0.116], [10.624, 3.819, 9.381], [6.35, 4.047, 3.226], [7.007, 9.391, 1.969], [5.524, 0.561, 2.043], [10.549, 8.865, 10.046], [9.494, 10.06, 5.158], [0.759, 0.634, 8.866], [7.47, 4.437, 0.687], [7.389, 7.824, 5.296], [0.042, 6.602, 8.395], [2.07, 8.449, 8.495], [6.936, 3.595, 9.127], [7.953, 10.038, 10.268], [0.061, 0.744, 3.617], [4.9, 7.093, 5.9]], "Ti": [[9.121, 6.462, 7.994], [6.877, 0.016, 0.663], [1.326, 4.739, 6.181], [0.86, 5.19, 9.522], [4.991, 2.591, 9.703], [9.925, 1.806, 2.282], [8.645, 9.283, 6.555], [5.784, 8.712, 6.061], [9.43, 3.853, 5.563]], "Zr": [[1.509, 8.155, 10.516], [6.434, 5.468, 10.06], [6.435, 8.666, 9.347], [8.224, 4.499, 2.559], [9.467, 6.983, 4.346], [5.154, 2.529, 2.571], [2.122, 1.394, 3.564], [8.786, 3.561, 10.144], [3.816, 10.274, 1.333], [0.905, 8.036, 6.845], [3.513, 5.104, 0.557], [5.986, 7.586, 1.877], [0.651, 4.789, 1.852], [0.291, 9.522, 3.245], [9.96, 10.795, 9.762], [6.24, 5.78, 4.765], [4.354, 2.65, 5.728]]}}, "run_times": ["melt and quench on the learned potential PET-MAD-S 1.6 (with VASP's single points, to correct its pressure), 6 runs (98 to 104 atoms): 9,499 to 21,138 s each on 4 vCPUs (AMD EPYC).", "r²SCAN+rVV10 relaxation in VASP, 6 runs (98 to 104 atoms): 592 to 2,734 s each on 16 vCPUs (AMD EPYC, Intel Xeon).", "r²SCAN response to a field in VASP, 4 runs (98 to 104 atoms): 2,770 to 6,622 s each on 16 vCPUs (AMD EPYC).", "r²SCAN+rVV10 force constants in VASP, 4 runs (98 to 104 atoms): 723 to 1,391 s each on 16 vCPUs (AMD EPYC, Intel Xeon).", "r²SCAN+rVV10 elastic constants in VASP, 6 runs (98 to 104 atoms): 1,181 to 2,900 s each on 16 vCPUs (AMD EPYC).", "HSE06 levels in VASP, 4 runs (98 to 104 atoms): 234 to 763 s each on 16 vCPUs (AMD EPYC, Intel Xeon).", "r²SCAN optical spectrum in VASP, 4 runs (98 to 104 atoms): 1,167 to 1,685 s each on 16 vCPUs (AMD EPYC)."]}